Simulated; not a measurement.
{"formula": "Ba2SnS4", "space_group": "P2_1/c", "property": "Mössbauer parameters", "of": {"nucleus": "119Sn"}, "method": {"name": "r²SCAN+rVV10", "program": "dft", "known_error": "In our tests its isomer shifts missed 27 measured ones by 0.12 mm/s on average, and its splittings were typically a quarter off, and too large for tin(II)."}, "notes": ["The parameters are for atoms at rest. Velocities are for the γ ray of 23.87 keV. The splitting has the sign of eQVzz, for the excited level's tabulated quadrupole moment Q of −132 mb (Stone, IAEA, INDC(NDS)-0833, 2021).", "The isomer shift is against CaSnO₃ or SnO₂, from the density at the nucleus by a straight line that is fitted to the measured shifts of 27 sites. How well it ranks similar crystals hasn't been tested.", "Spin–orbit coupling is left out, which can move the gradients at and beside Sn. In our tests it moved some heavy elements' by next to nothing, and Bi's in Bi₂Se₃ by over half.", "The remaining notes are on the crystal's structure and ground state.", "The gap in r²SCAN+rVV10 is typically 20 to 30% too narrow, by our tests."], "values": {"sites": {"Sn": {"isomer_shift_mm_per_s": 1.27, "quadrupole_splitting_mm_per_s": 0.35, "Vzz_1e21_V_per_m2": -4.16, "asymmetry": 0.26, "Vzz_axis": "at 17° to its shortest bond (to S)"}}}, "structure": {"cell": {"a": 8.544, "b": 8.49, "c": 11.996, "beta": 112.61}, "sites": [["Ba", "4e", 0.0434, 0.2016, 0.3518], ["Ba", "4e", 0.4288, 0.1264, 0.1652], ["Sn", "4e", 0.299, 0.6871, 0.9901], ["S", "4e", 0.0885, 0.6143, 0.4421], ["S", "4e", 0.2425, 0.0166, 0.6088], ["S", "4e", 0.2712, 0.598, 0.7943], ["S", "4e", 0.4291, 0.1931, 0.9025]], "relaxed_in": "r²SCAN+rVV10", "starting_structure": "a calculated one from the Materials Project"}, "ground_state": {"method": "r²SCAN+rVV10", "program": "dft", "energy_above_hull_meV_per_atom": 0, "magnetic_order": "none"}, "notes_on_the_results": {"notes": ["By Löwdin's projections, Sn's valence shell holds 1.12 s and 2.03 p electrons, of which the p orbital along the axis of Vzz holds 0.68 electrons, and the two across it 0.68 each on average. These counts move charge from anions to cations, so they compare only between sites with like neighbours, and to about 0.03 electron. In our tests an imbalance of under 0.2 electron followed the gradient poorly. In a few test crystals an s electron was worth about +3.6 mm/s of shift, and a p electron −0.4."]}, "run_times": {"this_property": ["r²SCAN+rVV10 single point with electric field gradients (28 atoms, 60 k-points): 20 s on 16 vCPUs (AMD EPYC).", "r²SCAN+rVV10 single point (28 atoms, 60 k-points): 23 s on 16 vCPUs (AMD EPYC).", "Together these used 11 vCPU-minutes."]}}